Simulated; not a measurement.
{"formula": "CsPb2Cl5", "space_group": "I4/mcm", "property": "lattice thermal conductivity", "of": {"temperature_K": 600}, "method": {"name": "the phonons' Boltzmann equation with three-phonon, four-phonon and isotope scattering, and wave-like tunnelling between branches, on forces from r²SCAN+rVV10", "program": "The DFT code, phono3py 4.13 and FourPhonon 1.3, with our own scripts for the force constants", "known_error": "In our tests near 300 K, some in PBEsol, crystals that were too anharmonic for this method or had imaginary modes came out at 0.3 to 4 times the measured value."}, "notes": ["An element's sites are numbered in the order in which the structure lists them.", "Wavevectors q are in the reciprocal axes of the conventional cell.", "The vibrations are calculated without spin–orbit coupling, which can shift them with such heavy atoms.", "The remaining notes are on the crystal's structure and ground state.", "Without spin–orbit coupling, the gap in r²SCAN+rVV10 of a halide of Tl or Pb is typically about 10% too narrow.", "With spin–orbit coupling a gap in r²SCAN+rVV10 is usually too narrow, so it needn't be nearer the real one than the gap without."], "caution": "Some of these results are doubtful; see the notes after them.", "values": {"conductivity_W_per_m_K": null}, "structure": {"cell": {"a": 8.083, "c": 14.506}, "sites": [["Cs", "4a", 0, 0, 0.25], ["Pb", "8h", 0.1651, 0.6651, 0], ["Cl", "4c", 0, 0, 0], ["Cl", "16l", 0.1537, 0.6537, 0.3725]], "relaxed_in": "r²SCAN+rVV10", "starting_structure": "a measured one from the Crystallography Open Database"}, "ground_state": {"method": "r²SCAN+rVV10", "program": "dft", "energy_above_hull_meV_per_atom": 0, "magnetic_order": "none"}, "notes_on_the_results": {"notes": ["The conductivity isn't settled, since in displacements as large as thermal motion's at 600 K the cubic forces are 36.5% of the harmonic ones, and we trust force constants of the lattice at rest only up to 30%. The fitted force constants give no imaginary phonon.", "Its phonons' widths are on average 20.9% of their frequencies, counting none as over 100%, where we trust this perturbation theory only up to 8%. Without four-phonon scattering, whose calculated rates are unsure once they are so high, the mean width would be 13.9%. The solution itself came to 0.37 W/(m K), as a mean over directions. That and the figures below may be far off, and count as no values. In our tests, crystals that were too anharmonic mostly came out at 0.4 to 0.9 times their measured conductivities, but CuI at 4 times. The force constants were fitted to the forces in 68 randomly displaced supercells, with Born charges found by perturbation theory with r²SCAN.", "By direction, the solution came to 0.42 W/(m K) in the plane of a and b, and 0.26 along c.", "The heat capacity is 1.39 MJ/(m³ K). In displacements as large as classical thermal motion's, the cubic forces are 36% of the harmonic ones. The strongest bonds set that figure, which says little of a loosely held atom. Over all the modes, most of which carry little heat, the phonons' widths are on average 20.9% of their frequencies, and would be 13.9% without four-phonon scattering. Four-phonon collisions make 29% of the scattering of those that carry the heat.", "Half of the heat is carried by phonons below 25 cm⁻¹, and nine tenths below 106, in a spectrum that reaches 226. Half is carried by free paths of over 3.6 nm, in modes that hold 0.95% of the heat capacity. Half is carried by phonons that are faster than 1.3 km/s, and half by those that live longer than 2.5 ps. These medians follow whichever modes still carry the heat, so more scattering can raise them.", "By frequency, in steps of 20 cm⁻¹ from zero, the shares of the heat are 38, 31, 11, 4, 3, 4, 2 and 1%, with 5% above 160. By branch, counted from the lowest at each wavevector, the first 6 carry 21, 20, 25, 1, 2 and 1%, and the other 42 together 31%.", "These are the 8 modes with the largest shares of the heat on this mesh of 490 wavevectors, each with its number of equivalent wavevectors, its frequency, speed and lifetime, and their joint share: branch 3 at q = (0, 0, 1/5), ×2, 9 cm⁻¹, 1.9 km/s, 44 ps, 4.8%; branch 3 at q = (1/7, 0, 0), ×4, 17 cm⁻¹, 2.9 km/s, 6.4 ps, 4.3%; branch 3 at q = (1/7, 0, 1/5), ×8, 20 cm⁻¹, 2.7 km/s, 4.5 ps, 4.2%; branch 2 at q = (1/7, 0, 0), ×4, 12 cm⁻¹, 1.9 km/s, 13 ps, 3.8%; branch 1 at q = (1/7, 0, 1/5), ×8, 10 cm⁻¹, 1.3 km/s, 15 ps, 3.1%; branch 2 at q = (1/7, 0, 1/5), ×8, 13 cm⁻¹, 1.7 km/s, 8.0 ps, 3.0%; branch 1 at q = (1/7, 0, 0), ×4, 9 cm⁻¹, 1.5 km/s, 15 ps, 2.7%; branch 3 at q = (1/7, 1/7, 1/5), ×8, 28 cm⁻¹, 2.8 km/s, 2.5 ps, 2.2%. The modes nearest Γ also stand for the longer waves that the mesh misses, so their shares, and those of the lowest frequencies, depend on the mesh. The four-phonon rates are sampled at random, so the lifetime and share of a mode that is scattered mostly that way can be far off.", "It would be 22% higher without four-phonon scattering, the same with one isotope of each element, and the same by relaxation times. Tunnelling between modes gives 52% of it, or 0.19 W/(m K), which is left out of the shares of the heat above. Our own correction for the longest sound waves, which phono3py's mesh samples poorly, gives 7% of the conductivity. In grains of 100 nm, whose walls scatter every phonon, it is 0.35 W/(m K), or 95% as much. That includes 0.19 W/(m K) of tunnelling, which was calculated again with the walls' scattering added to the modes' widths. Of the heat in those grains, tunnelling aside, half is carried below 27 cm⁻¹ and nine tenths below 113, and the lowest three branches carry 62%. With tunnelling, the conductivity within such a grain is 0.41 W/(m K) along a, 0.41 along b and 0.24 along c. Tunnelling isn't calculated again for the mean values without four-phonon scattering and with one isotope of each element, but is held at 0.19 W/(m K).", "By the fitted force constants, the lowest optical mode at Γ is 32 cm⁻¹, with 72% of its kinetic energy on Pb and 21% on Cs; and the lowest mode of the waves that double the cell, at the zone-boundary point q = (0, 0, 1), is 20 cm⁻¹, moving the atoms mostly perpendicular to c, with 87% of its kinetic energy on Pb and 13% on Cl (11% on Cl2). Under 40 cm⁻¹ the fit can be off by tens of cm⁻¹, and can hide a weak instability. A mode can be low because its atoms are heavy, so these shares needn't show which atom is held most loosely.", "At 600 K its phonons are strongly damped. Heat then also shifts their frequencies, which is left out, and can change the value by a third or more.", "A separate calculation of its harmonic spectrum, by frozen waves, found no imaginary mode at its own wavevectors."]}, "run_times": {"this_property": ["Drawing of randomly displaced supercells: 1 s on 4 vCPUs (AMD EPYC).", "r²SCAN+rVV10 single point, 72 runs: from 7 s (48 atoms, 4 k-points) to 22 s (80 atoms, 2 k-points) on 16 vCPUs (AMD EPYC), summing to 15 min.", "r²SCAN DFPT permittivity and Born charges with their ground state (16 atoms, 3×3×3 k-mesh, further k-points of its own for the field's response): 16 s on 16 vCPUs (AMD EPYC).", "phono3py and FourPhonon, phonon Boltzmann transport with three-phonon scattering and randomly sampled four-phonon processes, after a fit of force constants to given forces (16 atoms, 490 three-phonon q-points): 4.5 min on 16 vCPUs (AMD EPYC).", "Together these used 5.3 vCPU-hours."]}}